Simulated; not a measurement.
{"formula": "La4Rh7Sb6", "space_group": "Im-3m", "property": "Mössbauer parameters", "of": {"nucleus": "121Sb"}, "method": {"name": "r²SCAN", "program": "dft", "known_error": "In our tests its isomer shifts missed 16 measured ones by 0.5 mm/s on average, and its quadrupole couplings missed 83 measured ones of various elements, three of them Sb's, by 10% in the median."}, "notes": ["The parameters are for atoms at rest. Velocities are for the γ ray of 37.13 keV. The coupling is eQVzz, for the ground level's tabulated quadrupole moment Q of −543 mb (Stone, IAEA, INDC(NDS)-0833, 2021).", "The isomer shift is against InSb, from the density at the nucleus by a straight line that is fitted to the measured shifts of 16 sites. In our tests that line put InSb itself at +0.47 mm/s, and not at zero. How well it ranks similar crystals hasn't been tested.", "Spin–orbit coupling is left out, which can move the gradients at and beside Sb. In our tests it moved some heavy elements' by next to nothing, and Bi's in Bi₂Se₃ by over half."], "values": {"sites": {"Sb": {"isomer_shift_mm_per_s": 1.03, "quadrupole_coupling_mm_per_s": -5.51, "Vzz_1e21_V_per_m2": 12.6, "asymmetry": 0, "Vzz_axis": "along ⟨100⟩ (towards a neighbouring Rh)"}}}, "structure": {"cell": {"a": 8.992}, "sites": [["La", "8c", 0.25, 0.25, 0.25], ["Rh", "2a", 0, 0, 0], ["Rh", "12d", 0.25, 0, 0.5], ["Sb", "12e", 0.3243, 0, 0]], "relaxed_in": "r²SCAN", "starting_structure": "a calculated one from the Alexandria database"}, "ground_state": {"method": "r²SCAN", "program": "dft", "energy_above_hull_meV_per_atom": 32, "magnetic_order": "none"}, "notes_on_the_results": {"notes": ["By Löwdin's projections, Sb's valence shell holds 1.51 s and 3.44 p electrons, of which the p orbital along the axis of Vzz holds 1.10 electrons, and the two across it 1.17 each on average. These counts move charge from anions to cations, so they compare only between sites with like neighbours, and to about 0.03 electron. In our tests an imbalance of under 0.2 electron followed the gradient poorly. In a few test crystals an s electron was worth about −19 mm/s of shift, and a p electron +1."]}, "run_times": {"this_property": ["r²SCAN single point with electric field gradients (17 atoms, 8×8×8 k-mesh): 9 s on 16 vCPUs (AMD EPYC).", "r²SCAN single point with electric field gradients (17 atoms, 7×7×7 k-mesh): 34 s on 4 vCPUs (Intel Xeon).", "r²SCAN single point (17 atoms, 7×7×7 k-mesh): 53 s on 4 vCPUs (Intel Xeon).", "Together these used 8.2 vCPU-minutes."]}}